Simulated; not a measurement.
{"formula": "Yb2RuH6", "space_group": "Fm-3m", "property": "optical response and colour of a metal", "method": {"name": "r²SCAN", "program": "dft", "known_error": "In our tests on 21 metals, its reflectance near 633 nm missed the measured one by 4 percentage points in the median, but by 19 to 28 in copper, TiN and AuAl₂, and in an earlier test by 38 in VN."}, "notes": ["The spectrum is that of independent particles, without local fields or spin–orbit coupling. The free electrons' damping isn't calculated, but taken as 0.1 eV. The transitions between bands are smeared by 0.1 eV, and their lifetimes, which would smooth peaks and dips, are left out.", "Correlation, which makes the electrons of a narrow f band heavier, is left out, so the real plasma energies are probably lower. r²SCAN misplaces the f levels of Yb, so the transitions from or to them are unreliable.", "The remaining notes are on the crystal's structure and ground state.", "r²SCAN binds trivalent Yb too weakly, by about 0.6 eV for each Yb atom beyond its usual error, and divalent YbCl₂ by 0.4, in our tests against measurement."], "caution": "The crystal's structure or ground state is in some doubt; see the notes after the results.", "values": {"unscreened_plasma_energy_of_free_electrons_eV": null, "reflectance_percent": null, "colour_CIELAB": null}, "structure": {"cell": {"a": 7.127}, "sites": [["Yb", "8c", 0.25, 0.25, 0.25], ["Ru", "4a", 0, 0, 0], ["H", "24e", 0.2407, 0, 0]], "relaxed_in": "r²SCAN", "starting_structure": "a calculated one from the Materials Project"}, "ground_state": {"method": "r²SCAN", "program": "dft", "energy_above_hull_meV_per_atom": 0, "magnetic_order": "none"}, "notes_on_the_results": {"notes": ["The spectrum's k-mesh missed this metal's free electrons, so these figures lack their part, are false at low photon energies, and aren't given as values.", "The free electrons' plasma energy is 0.00 eV. With the transitions between bands, the lowest plasmon lies at 14.53 eV, where the mean ε₁ rises through zero and ε₂, with the free electrons' part, is 1.1.", "The transitions between bands give a mean ε₂ of 17 at 0.5 eV, 3.2 at 1 eV, 2.5 at 2 eV, 1.1 at 3 eV and 4.0 at 5 eV. Up to 8 eV, it has local peaks of 17 at 0.5 eV, 5.1 at 1.7 eV, 5.0 at 4.8 eV and 10 at 6.0 eV. It is already over 1 at 0.3 eV, the lowest energy that is looked at, so no onset is given. A clear window, in which it stays under 1 just above the plasmon, is looked for only where the plasmon lies under 5 eV.", "At 633 nm (1.96 eV) the mean ε is 4.2 + 2.7i, which carries no surface plasmon at this wavelength, so that the quality −ε₁/ε₂ counts as 0, and a flat surface reflects 16%, as a mean over polarisations.", "It reflects 13% at 450 nm, 19% at 550 nm and 18% at 650 nm, with a dip to 13% at 456 nm. In daylight that is a lightness L* of 50, with a* = −5 (red is positive and green negative) and b* = 10 (yellow is positive and blue negative), for a chroma of 11.", "An opaque piece absorbs 79% of sunlight (AM1.5G), and a free film 10 nm thick would pass 72% of daylight.", "A sphere of it in water, far smaller than the wavelength, has a cross-section for absorption, in μm² for each μm³, of 8.7 from 400 to 700 nm and 5.1 from 700 to 1350 nm, as means over photon energy. Between 0.5 and 5 eV its most prominent peak is at 4.96 eV, where it is 22 and ε is 5.7 + 4.4i. The sphere's plasmon needs ε₁ near −3.5 and a small ε₂.", "From 800 to 2500 nm the transitions between bands give a mean ε₂ of 5.7. Within that range their ε₂ is 17 at 0.5 eV, 8.1 at 0.75 eV, 3.2 at 1 eV, 2.1 at 1.25 eV and 2.7 at 1.5 eV.", "The remaining notes are on the crystal's structure and ground state.", "r²SCAN puts ytterbium's filled 4f states too high, which often closes a gap. In that functional the crystal's electrons nearly fill whole bands, so the real one may well be a semiconductor.", "Spin–orbit coupling takes the ground state's density of states at the Fermi level from 0.32 to 1.13 per eV per atom. So large a change may come from a sharp peak, and is then unreliable."]}, "run_times": {"this_property": ["r²SCAN single point with independent-particle optics (9 atoms, 9×9×9 k-mesh, 47 empty bands): 82 s on 4 vCPUs (AMD EPYC)."]}}